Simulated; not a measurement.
{"formula": "Ti2ON2", "space_group": "P1", "property": "band gap", "method": {"name": "HSE06, without phonons or spin–orbit coupling, but for the values that name the coupling", "program": "dft", "known_error": "In our tests on 25 oxides of early transition metals to which it gave 2 to 4 eV, HSE06 missed the measured gap, mostly an edge of absorption, by 0.4 eV on average, and was usually too wide."}, "values": {"band_gap_eV": 2.02, "gap_type": "direct", "valence_top_at": "Γ", "conduction_bottom_at": "Γ", "least_direct_gap_eV": 2.02, "band_gap_with_spin_orbit_eV": 2.02}, "structure": {"cell": {"a": 8.15, "b": 8.168, "c": 8.166, "alpha": 109.38, "beta": 109.48, "gamma": 109.44}, "sites": [["Ti", "1a", 0, 0, 0], ["Ti", "1a", 0.0007, 0.4942, 0.5009], ["Ti", "1a", 0.0442, 0.7429, 0.2782], ["Ti", "1a", 0.2116, 0.44, 0.2412], ["Ti", "1a", 0.2434, 0.7775, 0.0245], ["Ti", "1a", 0.2547, 0.282, 0.5289], ["Ti", "1a", 0.2902, 0.0234, 0.7282], ["Ti", "1a", 0.4684, 0.2388, 0.2024], ["Ti", "1a", 0.4883, 0.4701, 0.9682], ["Ti", "1a", 0.5037, 0.9868, 0.4914], ["Ti", "1a", 0.5325, 0.731, 0.7833], ["Ti", "1a", 0.6937, 0.9422, 0.2331], ["Ti", "1a", 0.7386, 0.1809, 0.9475], ["Ti", "1a", 0.7618, 0.7018, 0.4525], ["Ti", "1a", 0.7927, 0.5304, 0.7404], ["Ti", "1a", 0.9617, 0.2314, 0.7002], ["O", "1a", 0.222, 0.9709, 0.9354], ["O", "1a", 0.2762, 0.7117, 0.2553], ["O", "1a", 0.457, 0.499, 0.2232], ["O", "1a", 0.7204, 0.2591, 0.7153], ["O", "1a", 0.7675, 0.7596, 0.7145], ["O", "1a", 0.7732, 0.7155, 0.2162], ["O", "1a", 0.9566, 0.2118, 0.4366], ["O", "1a", 0.9573, 0.4524, 0.2135], ["N", "1a", 0.0043, 0.2195, 0.9472], ["N", "1a", 0.0369, 0.7604, 0.539], ["N", "1a", 0.0488, 0.5239, 0.7615], ["N", "1a", 0.2241, 0.2513, 0.76], ["N", "1a", 0.2349, 0.2108, 0.2589], ["N", "1a", 0.2603, 0.0199, 0.4726], ["N", "1a", 0.2727, 0.5326, 0.524], ["N", "1a", 0.4511, 0.7096, 0.9792], ["N", "1a", 0.493, 0.9385, 0.7122], ["N", "1a", 0.5068, 0.0332, 0.2595], ["N", "1a", 0.5407, 0.4745, 0.7538], ["N", "1a", 0.5501, 0.2606, 0.002], ["N", "1a", 0.724, 0.4397, 0.4486], ["N", "1a", 0.7359, 0.9461, 0.4985], ["N", "1a", 0.7756, 0.9968, 0.0413], ["N", "1a", 0.9898, 0.7487, 0.0283]], "relaxed_in": "r²SCAN", "starting_structure": "a calculated one from the Materials Project"}, "ground_state": {"method": "r²SCAN", "program": "dft", "energy_above_hull_meV_per_atom": 64, "band_gap_eV": 1.27, "magnetic_order": "none"}, "notes_on_the_results": {"notes": ["Spin–orbit coupling doesn't change the gap in r²SCAN on this structure, and so is taken not to change HSE06's."]}, "run_times": {"this_property": ["HSE06 single point with band energies (40 atoms, 48 k-points, bands at 4 k-points): 98 s on 32 vCPUs (Intel Xeon).", "r²SCAN+SOC single point with band energies (40 atoms, 3×3×3 k-mesh, with a search for the band edges over many further k-points): 9.9 min on 16 vCPUs (Intel Xeon).", "Together these used 3.5 vCPU-hours.", "Of these, the runs added for a study of the band edges with spin–orbit coupling (methods run: r²SCAN+SOC) used 2.6 vCPU-hours.", "A calculation may also rest on runs that weren't added for it."]}}